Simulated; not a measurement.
{"formula": "Ba3Ag3InTe6", "space_group": "Cmc2_1", "property": "orbital make-up of the electronic states", "method": {"name": "r²SCAN+rVV10, with Löwdin's projections of the states", "program": "our DFT code", "known_error": "In our tests on 61 crystals, our DFT code and VASP agreed within 0.05 eV on a centre and 1 point on a share nine times in ten, but another choice of orbitals often changes a share by 10 to 60% of itself, and typically moves a centre by 0.1 eV, or by 0.3 for an early metal's d and 0.7 for a metal's p."}, "notes": ["Our DFT code projects the states on free atoms' orbitals, made orthogonal by Löwdin's method, and our own script averages over energy, so counts and shares are approximate.", "A shell's centre is the mean energy of the middle 80% of its filled states, over all its element's atoms, and its marks are the means around their 10% and 90% points. Its count includes its share of the bonds, so a formally empty shell has one too.", "Energies are from the valence-band top, and states are counted down to −12 eV, or −17 for Ba 5p, In 5s, In 5p, Te 5s and Te 5p. A shell may have gaps between its marks, so its centre is a mean and needn't be a level. Weight in a distant band can pull a mark far out, and the centre too.", "The shares of the highest filled and the lowest empty state are means over any states that are degenerate with them. Those within 0.3 eV can differ, since a flatter band nearby can outweigh that state.", "The rest of the states lies in shells that aren't named, such as most elements' outer s, or in no orbital, as between the atoms. Most metals' empty p shells aren't projected on, so their neighbours' counts and shares take in part of that weight.", "The empty d shell of Ba is projected on for the shares, and not for the counts.", "The d shell of Ba is wide enough to take in part of the neighbours' states, so its weight in the filled states can be too high.", "These states are calculated without spin–orbit coupling, which would split Ba 5p, In 5p and Te 5p.", "The remaining notes are on the crystal's structure and ground state.", "r²SCAN+rVV10 puts Cu's and Ag's filled d levels too high, so such a compound's gap is typically 0.6 to 1.1 eV too narrow, and can close.", "With spin–orbit coupling a gap in r²SCAN+rVV10 is usually too narrow, so it needn't be nearer the real one than the gap without."], "caution": "The crystal's structure or ground state is in some doubt; see the notes after the results.", "values": {"filled_shells": {"Ag 4d": {"electrons_per_atom": 9.9, "centre_eV": -4.27, "lower_mark_eV": -5.1, "upper_mark_eV": -2.8}, "Ba 5p": {"electrons_per_atom": 6.0, "centre_eV": -13.29, "lower_mark_eV": -13.5, "upper_mark_eV": -12.7}, "In 5s": {"electrons_per_atom": 1.1, "centre_eV": -6.05, "lower_mark_eV": -11.0, "upper_mark_eV": -3.9}, "In 5p": {"electrons_per_atom": 1.8, "centre_eV": null, "lower_mark_eV": null, "upper_mark_eV": -1.5}, "Te 5s": {"electrons_per_atom": 1.8, "centre_eV": -10.66, "lower_mark_eV": -11.5, "upper_mark_eV": -8.3}, "Te 5p": {"electrons_per_atom": 5.0, "centre_eV": -2.04, "lower_mark_eV": -4.6, "upper_mark_eV": -0.7}}, "shares_within_0.3_eV_of_the_valence_band_top_percent": {"Te 5p": 79, "Ag 4d": 13, "Ba 5d": 5, "the rest": 3}, "shares_within_0.3_eV_of_the_conduction_band_bottom_percent": {"Te 5p": 29, "In 5s": 28, "In 5p": 11, "Te 5s": 10, "Ba 5d": 10, "Ag 4d": 1, "the rest": 12}, "shares_of_the_highest_filled_state_percent": {"Te 5p": 83, "Ag 4d": 13, "Ba 5d": 1, "the rest": 2}, "shares_of_the_lowest_empty_state_percent": {"In 5s": 25, "Te 5p": 25, "Te 5s": 16, "In 5p": 13, "Ba 5d": 3, "Ag 4d": 1, "the rest": 17}}, "structure": {"cell": {"a": 4.578, "b": 28.007, "c": 13.353}, "sites": [["Ag", "4a", 0, 0.1757, 0], ["Ag", "4a", 0, 0.2692, 0.1817], ["Ag", "4a", 0, 0.2834, 0.6102], ["Ba", "4a", 0, 0.2971, 0.9037], ["Ba", "4a", 0, 0.3996, 0.2245], ["Ba", "4a", 0, 0.4206, 0.6186], ["In", "4a", 0, 0.0216, 0.4569], ["Te", "4a", 0, 0.0123, 0.6641], ["Te", "4a", 0, 0.0771, 0.9171], ["Te", "4a", 0, 0.1667, 0.2121], ["Te", "4a", 0, 0.1801, 0.6035], ["Te", "4a", 0, 0.2986, 0.3914], ["Te", "4a", 0, 0.4264, 0.8929]], "relaxed_in": "r²SCAN+rVV10", "starting_structure": "a calculated one from the Open Quantum Materials Database"}, "ground_state": {"method": "r²SCAN+rVV10", "program": "our DFT code", "energy_above_hull_meV_per_atom": 0, "magnetic_order": "none"}, "notes_on_the_results": {"notes": ["Part of In 5p lies far down, among the s bands, which pull its lower mark down to −10.8 eV, and can pull its centre too, which comes out at −4.53 eV, so neither is given as a value.", "The highest energy at which Ba 5p holds most of the states is −12.99 eV, and the next band begins 1.45 eV above that.", "The remaining notes are on the crystal's structure and ground state.", "The ground state's band edges weren't searched for again with spin–orbit coupling, so its gap with that may be too wide."]}, "run_times": {"this_property": ["Our DFT code, r²SCAN+rVV10 single point with density of states, 2 runs (26 atoms, 147 k-points, 720-point k-mesh for the density of states): 12 to 18 min each on 16 vCPUs.", "Of these, the runs added for the analysis of the shells (methods run: r²SCAN+rVV10) used 3.2 vCPU-hours.", "Of these, the runs added for the analysis of the band edges (methods run: r²SCAN+rVV10) used 4.8 vCPU-hours.", "A calculation may also rest on runs that weren't added for it."]}}